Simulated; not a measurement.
{"formula": "MgZrN2", "space_group": "R-3m", "property": "point defect", "of": {"defect": "Mg vacancy"}, "method": {"name": "HSE06 supercell at one k-point, with the atoms held where r²SCAN left them after a search in PBEsol, and corrected for its size", "program": "VASP 6.6.1, with our DFT code for the band gap and the permittivities, and pydefect 0.10.1 for the correction"}, "notes": ["Charges from +4 to −2 were calculated, in a supercell of 60 atoms whose images lie 9.6 Å apart. There, at one mean-value k-point, away from Γ, VASP relaxed 28 defect structures with PBEsol, and then, with r²SCAN, the best at each charge that the defect held. A relaxation stops, often at its first step in the second functional, once it is predicted to gain under 4 meV more in the first or 8 meV in the second, and that gain is counted. One that runs out of steps may have up to 50 meV left. The size correction (after Kumagai and Oba) uses a static permittivity of 24 to 62 by axis.", "At a charge of 0 or above, the vacancy's holes can bond the anions around it in many ways. So further starting structures brought those anions together, or moved one towards the empty site. The most promising new structures, if any, were also relaxed in r²SCAN, and count where it finds them clearly lower. A still lower one isn't ruled out.", "Only the nearest neighbours are listed, so longer bonds may be left out.", "The remaining notes are on the crystal's structure and ground state.", "The gap in r²SCAN is typically 20 to 30% too narrow, by our tests."], "caution": "Some of these results are doubtful; see the notes after them.", "values": {"host_band_gap_eV": 2.04, "stable_charges": [4, -2], "further_charges_may_be_stable": true, "transition_levels": [{"charges": "+4/-2", "above_valence_band_eV": 0.56, "below_conduction_band_eV": 1.48}]}, "structure": {"cell": {"a": 3.214, "c": 15.383}, "sites": [["Mg", "3a", 0, 0, 0], ["Zr", "3b", 0, 0, 0.5], ["N", "6c", 0, 0, 0.2461]], "relaxed_in": "r²SCAN", "starting_structure": "a calculated one from the Alexandria database"}, "ground_state": {"method": "r²SCAN", "program": "our DFT code", "energy_above_hull_meV_per_atom": 11, "magnetic_order": "none"}, "notes_on_the_results": {"notes": ["VASP then ran HSE06 on seven of the defect's structures and on the perfect cell, with the atoms held. Those are the states that were stable in r²SCAN or might become so, and the hybrid hasn't tested any other charge. The valence-band top is the perfect cell's highest level, moved by r²SCAN's step from its k-point to the true top, and the gap of 2.0 eV is HSE06's by our DFT code.", "As the Fermi level rises through the gap, the defect's charge goes from +4 to −2. (+4/−2) lies 0.56 eV above the valence-band top and 1.48 eV below the conduction-band bottom. It takes more than one electron at once (negative U), and there the charge +3 lies 0.59 eV higher, +2 lies 0.88 eV higher, +1 lies 1.50 eV higher, 0 lies 1.10 eV higher by a hydrogen-like estimate and −1 lies 0.54 eV higher by a hydrogen-like estimate.", "Counting from the valence-band top, the study from r²SCAN's energies, in the same gap, has (+4/−2) at 0.54 eV.", "At a charge of −2, its 6 nearest N (at first 2.29 Å away) move about 0.1 Å outwards. At a charge of +4, one N atom nearby moves 2.1 Å, into the empty site, and then has 2 N at 1.31 to 1.36 Å.", "At a charge of +4, HSE06 leaves a force of 1.3 eV/Å, net of any in the perfect cell, on an atom, so that state might gain up to some tenths of an eV by relaxing.", "The study in r²SCAN has these doubts, which the hybrid hasn't tested. With the Fermi level at the valence-band top, Zr on Mg's site and a distant vacancy of Zr together cost 1.0 eV less, so there this vacancy may turn into such a pair.", "The remaining notes are on the crystal's structure and ground state.", "The crystal lies 11 meV per atom above another structure of this formula, one from the Materials Project in space group I4_1/amd."], "on_the_method": {"known_error": "This sort of defect wasn't checked systematically, but donors' levels deeper than 0.1 eV were 0.3 eV from measured ones on average, and anion vacancies' 0.5 eV."}}, "run_times": {"this_property": ["Our DFT code, r²SCAN single point (4 atoms, 196 k-points): 5 s on 4 vCPUs (AMD EPYC).", "Our DFT code, HSE06 single point with band energies (4 atoms, 432 k-points, bands at 2 k-points): 21 s on 16 vCPUs (AMD EPYC).", "Our DFT code, r²SCAN single point with band energies (4 atoms, 500 k-points, bands at 4 k-points): 5 s on 4 vCPUs (AMD EPYC).", "Our DFT code, r²SCAN DFPT Γ-point phonons, permittivity and Born charges with their ground state (4 atoms, 338 k-points, further k-points of its own for the field's response): 26 s on 4 vCPUs (AMD EPYC).", "pydefect, finite-size charge corrections, 36 runs: 2 to 3 s each on 4 vCPUs, summing to 75 s.", "Its runs, timed or not, include those on the perfect crystal, and the semilocal search for the defect's structures."]}}